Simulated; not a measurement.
{"series": "Impurities in place of O at interface 1, in a stack of amorphous HfO₂ between TaN(001) electrodes, by the element", "what_changes": "the element", "about": "These values are gathered from the members' own records, and the series may have further members that aren't given here. A pair of members is compared in the methods that have both. The methods disagree on it if two put it in opposite orders, each by more than any stated margin, and it's otherwise too close to tell if one is within that margin. Signs are counted likewise. A percentage is null where the mean size is within the margin. Agreement between methods doesn't show that they're right.", "quantities": [{"quantity": "the formation energy at the electrode's Fermi level, with atoms from their elements, in eV", "methods_and_checks": ["Plane-wave PAW DFT, with waves that fade out about a cutoff of 510 eV and end at 561, a shifted 2×2×1 k-mesh and 0.2 eV of Gaussian smearing, extrapolated to none. The meta-GGA r²SCAN relaxed all the atoms, and so did the screened hybrid HSE06 for a defect that was put over 3.5 Å into the oxide. The other values, with the meta-GGA LAK's and the GGA PBEsol's, are single points on r²SCAN's structures. Each functional's last run had a search for lower electronic states, and a free spin unless a note says otherwise. A hybrid gives the oxide the widest gap of these, and is the least suited to the metal. Against 10 measured barriers for electrons, in stacks with stoichiometric interfaces, HSE06 was 1.34 eV off on average (42% of their size), mostly too low. That failed our check, as it did no better between like cases than predicting no change. Against 8 measured barriers for electrons, in stacks with oxidised interfaces, HSE06 was 0.80 eV off on average (25% of their size), mostly too low. That failed our check, as it did no better between like cases than predicting no change. A defect's shift of the barrier had the measured sign in 9 of 9 cases in HSE06, as a median over sites, though 7 of those medians were under 0.1 eV. No formation energy or size of a shift was checked. The cell is neutral, so any charge on the defect comes from the electrodes, whose Fermi level sets it. Every value is for this cell's 8.0 × 10¹³ defects per cm², with no correction to a lone defect. Inside the oxide that density favours smaller charges, lowers a positive defect's levels and raises a negative one's. No value has vibrations or temperature. The site lies 2.1 Å from the electrode's outer plane at interface 1, where O193 had three Hf and one Ta."], "members": [{"member": "C", "HSE06": 4.93, "LAK": 5.17, "r²SCAN": 5.06, "PBEsol": 5.01}, {"member": "Cl", "HSE06": 4.31, "LAK": 4.84, "r²SCAN": 4.39, "PBEsol": 3.97}, {"member": "H", "HSE06": 5.38, "LAK": 5.97, "r²SCAN": 5.7, "PBEsol": 5.13}, {"member": "N", "HSE06": 2.37, "LAK": 2.43, "r²SCAN": 2.39, "PBEsol": 2.28}], "agreement": {"margin": 0.05, "all methods": {"on_each_member's_sign": {"agree": 4, "disagree": 0}, "on_each_pair's_order": {"agree": 6, "disagree": 0}}, "LAK against HSE06": {"on_each_member's_sign": {"agree": 4, "disagree": 0}, "on_each_pair's_order": {"agree": 6, "disagree": 0}, "mean_difference": 0.355, "mean_absolute_difference_as_percent_of_the_mean_size": 8.4, "mean_absolute_difference_in_changes_between_members_as_percent_of_their_mean_size": 19.5}, "r²SCAN against HSE06": {"on_each_member's_sign": {"agree": 4, "disagree": 0}, "on_each_pair's_order": {"agree": 6, "disagree": 0}, "mean_difference": 0.138, "mean_absolute_difference_as_percent_of_the_mean_size": 3.2, "mean_absolute_difference_in_changes_between_members_as_percent_of_their_mean_size": 9.8}, "PBEsol against HSE06": {"on_each_member's_sign": {"agree": 4, "disagree": 0}, "on_each_pair's_order": {"agree": 6, "disagree": 0}, "mean_difference": -0.15, "mean_absolute_difference_as_percent_of_the_mean_size": 4.5, "mean_absolute_difference_in_changes_between_members_as_percent_of_their_mean_size": 14.7}}}, {"quantity": "the shift of the electron barrier at the nearer interface, in eV", "methods_and_checks": ["Plane-wave PAW DFT, with waves that fade out about a cutoff of 510 eV and end at 561, a shifted 2×2×1 k-mesh and 0.2 eV of Gaussian smearing, extrapolated to none. The meta-GGA r²SCAN relaxed all the atoms, and so did the screened hybrid HSE06 for a defect that was put over 3.5 Å into the oxide. The other values, with the meta-GGA LAK's and the GGA PBEsol's, are single points on r²SCAN's structures. Each functional's last run had a search for lower electronic states, and a free spin unless a note says otherwise. A hybrid gives the oxide the widest gap of these, and is the least suited to the metal. Against 10 measured barriers for electrons, in stacks with stoichiometric interfaces, HSE06 was 1.34 eV off on average (42% of their size), mostly too low. That failed our check, as it did no better between like cases than predicting no change. Against 8 measured barriers for electrons, in stacks with oxidised interfaces, HSE06 was 0.80 eV off on average (25% of their size), mostly too low. That failed our check, as it did no better between like cases than predicting no change. A defect's shift of the barrier had the measured sign in 9 of 9 cases in HSE06, as a median over sites, though 7 of those medians were under 0.1 eV. No formation energy or size of a shift was checked. The cell is neutral, so any charge on the defect comes from the electrodes, whose Fermi level sets it. Every value is for this cell's 8.0 × 10¹³ defects per cm², with no correction to a lone defect. Inside the oxide that density favours smaller charges, lowers a positive defect's levels and raises a negative one's. No value has vibrations or temperature. The site lies 2.1 Å from the electrode's outer plane at interface 1, where O193 had three Hf and one Ta."], "members": [{"member": "C", "HSE06": -0.17, "LAK": -0.12, "r²SCAN": -0.1, "PBEsol": -0.03}, {"member": "Cl", "HSE06": -0.27, "LAK": -0.24, "r²SCAN": -0.22, "PBEsol": -0.18}, {"member": "H", "HSE06": -0.18, "LAK": -0.17, "r²SCAN": -0.16, "PBEsol": -0.15}, {"member": "N", "HSE06": 0.15, "LAK": 0.13, "r²SCAN": 0.12, "PBEsol": 0.1}], "agreement": {"margin": 0.02, "all methods": {"on_each_member's_sign": {"agree": 4, "disagree": 0}, "on_each_pair's_order": {"agree": 5, "disagree": 0, "too_close_to_tell": 1}}, "LAK against HSE06": {"on_each_member's_sign": {"agree": 4, "disagree": 0}, "on_each_pair's_order": {"agree": 5, "disagree": 0, "too_close_to_tell": 1}, "mean_difference": 0.0175, "mean_absolute_difference_as_percent_of_the_mean_size": 14.3, "mean_absolute_difference_in_changes_between_members_as_percent_of_their_mean_size": 18.1}, "r²SCAN against HSE06": {"on_each_member's_sign": {"agree": 4, "disagree": 0}, "on_each_pair's_order": {"agree": 5, "disagree": 0, "too_close_to_tell": 1}, "mean_difference": 0.0275, "mean_absolute_difference_as_percent_of_the_mean_size": 22.1, "mean_absolute_difference_in_changes_between_members_as_percent_of_their_mean_size": 26.0}, "PBEsol against HSE06": {"on_each_member's_sign": {"agree": 4, "disagree": 0}, "on_each_pair's_order": {"agree": 5, "disagree": 0, "too_close_to_tell": 1}, "mean_difference": 0.0525, "mean_absolute_difference_as_percent_of_the_mean_size": 40.3, "mean_absolute_difference_in_changes_between_members_as_percent_of_their_mean_size": 49.6}}}]}